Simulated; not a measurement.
{"formula": "SrCa3Ni", "space_group": "Pm-3m", "property": "orbital make-up of the electronic states", "method": {"name": "r²SCAN, with Löwdin's projections of the states", "program": "our DFT code", "known_error": "In our tests on 61 crystals, our DFT code and VASP agreed within 0.05 eV on a centre and 1 point on a share nine times in ten, but another choice of orbitals often changes a share by 10 to 60% of itself, and typically moves a centre by 0.1 eV, or by 0.3 for an early metal's d and 0.7 for a metal's p."}, "notes": ["Our DFT code projects the states on free atoms' orbitals, made orthogonal by Löwdin's method, and our own script averages over energy, so counts and shares are approximate.", "A shell's centre is the mean energy of the middle 80% of its filled states, over all its element's atoms, and its marks are the means around their 10% and 90% points. Its count includes its share of the bonds, so a formally empty shell has one too.", "Energies are from the Fermi level, and states are counted down to −12 eV. A shell may have gaps between its marks, so its centre is a mean and needn't be a level. Weight in a distant band can pull a mark far out, and the centre too.", "Densities of states are of both spins, and are converged to about 5%, except beside narrow peaks and in dips. Those at the Fermi level are averaged over about 0.1 eV, so beside a steep edge they take in its tail.", "The rest of the states lies in shells that aren't named, such as most elements' outer s, or in no orbital, as between the atoms. Most metals' empty p shells aren't projected on, so their neighbours' counts and shares take in part of that weight.", "The empty d shells of Sr and Ca are projected on for the shares, and not for the counts.", "The d shells of Sr and Ca are wide enough to take in part of the neighbours' states, so their weight at the Fermi level can be too high.", "The remaining notes are on the crystal's structure and ground state.", "r²SCAN can give a metal moments that are too large, or that the real one lacks, and can choose the wrong order."], "values": {"filled_shells": {"Ni 3d": {"electrons_per_atom": 9.2, "centre_eV": -1.49, "lower_mark_eV": -1.7, "upper_mark_eV": -1.2}}, "states_at_the_fermi_level_per_eV_per_atom": 0.51, "mean_states_per_eV_per_atom_in_ranges_from_the_fermi_level": {"−1.5 to 0 eV": 1.27, "−0.3 to 0 eV": 0.62, "0 to 0.3 eV": 0.58, "0 to 1.5 eV": 1.03}, "shares_at_the_fermi_level_percent": {"Ca 3d": 37, "Sr 4d": 22, "Ni 3d": 8, "the rest": 34}, "states_at_the_fermi_level_per_eV_per_atom_of_its_element": {"Sr 4d": 0.57, "Ca 3d": 0.31, "Ni 3d": 0.19}}, "structure": {"cell": {"a": 5.659}, "sites": [["Sr", "1a", 0, 0, 0], ["Ca", "3c", 0, 0.5, 0.5], ["Ni", "1b", 0.5, 0.5, 0.5]], "relaxed_in": "r²SCAN", "starting_structure": "a calculated one from the Alexandria database"}, "ground_state": {"method": "r²SCAN", "program": "our DFT code", "energy_above_hull_meV_per_atom": 46, "magnetic_order": "ferromagnetic"}, "notes_on_the_results": {"notes": ["Within 1.5 eV of the Fermi level the density of states, per eV and atom and averaged over about 0.1 eV, is highest (4.07) at −1.35 eV. It stays above half of that from −1.78 to −1.23 eV, which reaches beyond those 1.5 eV. Within 1.5 eV of the Fermi level it is lowest (0.50) at −0.05 eV."]}, "run_times": {"this_property": ["Our DFT code, r²SCAN single point with density of states, 4 runs (5 atoms, 7×7×7 k-mesh, 12×12×12 k-mesh for the density of states, spin-polarised): 58 to 73 s each on 4 vCPUs (Intel Xeon), summing to 4.5 min.", "Of these, the runs added for the analysis of the shells (methods run: r²SCAN) used 9.6 vCPU-minutes.", "Of these, the runs added for the analysis of the Fermi level (methods run: r²SCAN) used 8.5 vCPU-minutes.", "A calculation may also rest on runs that weren't added for it."]}}